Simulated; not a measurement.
{"formula": "Rh2AuAl3", "space_group": "P4/mmm", "property": "orbital make-up of the electronic states", "method": {"name": "r²SCAN, with Löwdin's projections of the states", "program": "our DFT code", "known_error": "In our tests on 61 crystals, our DFT code and VASP agreed within 0.05 eV on a centre and 1 point on a share nine times in ten, but another choice of orbitals often changes a share by 10 to 60% of itself, and typically moves a centre by 0.1 eV, or by 0.3 for an early metal's d and 0.7 for a metal's p."}, "notes": ["Our DFT code projects the states on free atoms' orbitals, made orthogonal by Löwdin's method, and our own script averages over energy, so counts and shares are approximate.", "A shell's centre is the mean energy of the middle 80% of its filled states, over all its element's atoms, and its marks are the means around their 10% and 90% points. Its count includes its share of the bonds, so a formally empty shell has one too.", "Energies are from the Fermi level, and states are counted down to −12 eV, or −17 for Al 3p. A shell may have gaps between its marks, so its centre is a mean and needn't be a level. Weight in a distant band can pull a mark far out, and the centre too.", "Densities of states are of both spins, and are converged to about 5%, except beside narrow peaks and in dips. Those at the Fermi level are averaged over about 0.1 eV, so beside a steep edge they take in its tail.", "The rest of the states lies in shells that aren't named, such as most elements' outer s, or in no orbital, as between the atoms. Most metals' empty p shells aren't projected on, so their neighbours' counts and shares take in part of that weight.", "These states are calculated without spin–orbit coupling, which would split Au 5d."], "structure": {"cell": {"a": 2.979, "c": 9.57}, "sites": [["Rh", "2g", 0, 0, 0.3407], ["Au", "1a", 0, 0, 0], ["Al", "1d", 0.5, 0.5, 0.5], ["Al", "2h", 0.5, 0.5, 0.187]], "relaxed_in": "r²SCAN", "starting_structure": "a calculated one from the Alexandria database"}, "values": {"filled_shells": {"Rh 4d": {"electrons_per_atom": 8.5, "centre_eV": -3.43, "lower_mark_eV": -5.8, "upper_mark_eV": -1.7}, "Au 5d": {"electrons_per_atom": 9.6, "centre_eV": -5.96, "lower_mark_eV": -7.7, "upper_mark_eV": -3.9}, "Al 3p": {"electrons_per_atom": 2.2, "centre_eV": -4.87, "lower_mark_eV": -8.6, "upper_mark_eV": -1.3}}, "states_at_the_fermi_level_per_eV_per_atom": 0.26, "mean_states_per_eV_per_atom_in_ranges_from_the_fermi_level": {"−1.5 to 0 eV": 0.28, "−0.3 to 0 eV": 0.27, "0 to 0.3 eV": 0.3, "0 to 1.5 eV": 0.32}, "shares_at_the_fermi_level_percent": {"Rh 4d": 47, "Al 3p": 32, "Au 5d": 4, "the rest": 17}, "states_at_the_fermi_level_per_eV_per_atom_of_its_element": {"Rh 4d": 0.37, "Au 5d": 0.071, "Al 3p": 0.17}}, "ground_state": {"method": "r²SCAN", "program": "our DFT code", "energy_above_hull_meV_per_atom": 55, "magnetic_order": "none"}, "notes_on_the_results": {"notes": ["Within 1.5 eV of the Fermi level the density of states, per eV and atom and averaged over about 0.1 eV, is highest (0.44) at +0.45 eV. Within 1.5 eV of the Fermi level it is lowest (0.22) at the upper end of that range."]}, "run_times": {"this_property": ["Our DFT code, r²SCAN single point with density of states (6 atoms, 576 k-points, 3,388-point k-mesh for the density of states): 30 s on 4 vCPUs (Intel Xeon)."]}}